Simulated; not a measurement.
{"film": "amorphous InGaZnO₄ of low density (5.24 g/cm³)", "defect": "an oxygen vacancy", "method": "Plane-wave PAW DFT in VASP 6.6.1, with the potentials In_d, Ga_d_GW, Zn, O and H, at 450 eV, in a periodic amorphous cell of about 72 metal atoms, made self-consistent at the one k-point (¼, ¼, ¼). Each run begins with a rough one in PBEsol, which in a charged cell gives a BRMIX warning, as it starts from neutral atoms. Every run is a single point at a structure that r²SCAN relaxed in our DFT code, in a cell that a learned potential had quenched. A defect's structure is a minimum from a search about one site. It needn't be the lowest there, nor its charge the stable one. The cell has one defect for about 100 O, and a uniform background cancels any charge. Its O are matched to the perfect film's by the least movement, which also names any vacant site, and a distance from the defect is from the nearest of that site and its H. r²SCAN and LAK are meta-GGAs, and HSE06 is a screened hybrid. A shift is a core electron's binding energy, as XPS sees it, less its element's mean in the perfect cell. An initial-state shift has no hole, and is that of the depth of r²SCAN's 1s level, for the metals too. A shift with the hole comes from the cost in total energy of taking an electron from one atom's O 1s, In 3d, Ga 2p or Zn 2p shell and out of the cell, while the valence electrons relax, without spin, and the atoms and the other core electrons are held. That cost less the 1s level's depth is set against its mean over eight O, or two atoms of that metal, drawn at random from the perfect cell, and the difference is added to the initial-state shift. A defect's cell is aligned with the perfect one on the levels of the half of the atoms that lie furthest from the defect. The atoms described are any hydroxyl's O, the nearest metal to any H on metal and, where electrons are trapped, the nearby metal or pair of metals whose spheres gain most s electrons in r²SCAN. Beside an H, those must also match the metals that hold the electrons in our DFT code. If that leaves no O or no metal, the most changed one is added, which is that within 4 Å whose 1s level the defect moves most, up or down. In, Ga and Zn count as bonded to O within 2.65, 2.35 and 2.5 Å, and to H within 2.45, 2.2 and 2.25, and H to O within 1.3.", "film's_making": "The film is modelled by 8 cubic, periodic and stoichiometric cells of 168 atoms, with no surface and no hydrogen of their own. A learned potential cooled each from a melt, at 10 K/ps from 1,900 to 700 K, in a swollen box that it then released, which left it less dense, with wider voids. r²SCAN relaxed the cells to zero pressure, though a cube keeps a shear stress of about 1 GPa, and aged them: it put a vacancy (neutral, and +2) or a proton at each O, or a hydride beside each metal atom, relaxed, undid that and relaxed again, and kept any form that was over 0.04 eV lower with no O–O or metal–metal bond. A wider search can still find lower ones. A sputtered or ALD film isn't made so, and its structure may differ.", "known_errors": "An initial-state shift can have the wrong sign beside a defect: in our first 450 or so defects, r²SCAN's hole added 0.4 to 1.0 eV at a hydroxyl, and took 0.3 to 1.0 eV from a metal with trapped electrons, 0.2 ± 0.1 from a hydride's metal and 0.1 ± 0.2 from an O beside a vacancy. Beside a charged defect that was alone, with no free carriers, the shifts would be roughly 0.2 eV higher for each positive charge and lower for each negative one, which can be 100% of them, and that isn't added. The few drawn atoms leave the zero of the shifts with a hole unsure by about 0.04 eV, or 8% of a shift of 0.5 eV. In five defects' cells, a cutoff of 600 eV or four k-points moved r²SCAN's shifts by at most 0.01 eV, or 2% of their mean size. Between gases, such shifts were within about 5% of those of PySCF with all electrons, though each metal had only two or three gases. No larger cell was tried, and no second code has repeated a film.", "lab_check": "Against hydroxyls' measured O 1s shifts in eight crystalline hydroxides and oxyhydroxides, r²SCAN's were 14% (0.16 eV) off on average, mostly too small, which passes our bar of 25%. LAK's and HSE06's were 12% off. In amorphous InGaZnO₄, ZnGa₂O₄ and ZnAl₂O₄, seven separations of O 1s from a metal's line, less the same in that metal's own oxide, were 92% (0.23 eV) off in r²SCAN, which misses that bar, though the sources themselves scatter by 0.1 to 0.3 eV. The shifts of metal–metal bonds in GaSe and InSe had the right sign and were 33% too small, but are too few for a test. No shift at a vacancy or a hydride was checked.", "series": "XPS shifts: oxygen vacancies in amorphous InGaZnO₄ of low density (5.24 g/cm³)", "cell": {"name": "cell 7, site 102", "atoms_with_no_defect": "In24 Ga24 Zn24 O96", "side_Å": 13.43, "film's_density_g/cm³": 5.24}, "charge": "0", "metals_about_the_vacant_site_in_the_perfect_film": "In2GaZn", "atoms_within_4_Å_of_the_defect_or_described_below,_by_their_numbers_in_this_cell,_xyz_in_Å": "the vacant site: 0.00 0.00 0.00; Ga 29: -0.17 0.70 1.45; Zn 49: 0.31 -1.60 0.56; O 106: 1.13 1.98 0.76; In 19: 1.97 1.15 -1.00; O 138: 1.81 -0.91 -1.58; O 158: -1.76 1.71 1.50; O 83: -2.46 -1.25 -0.80; O 78: -1.46 2.10 -1.78; In 1: -2.36 0.27 -2.07; O 107: -1.02 -2.95 0.78; O 164: 0.23 0.70 3.31; O 80: 1.83 -2.92 0.32; O 99: 1.35 1.29 -2.99; Ga 26: 3.00 -2.12 -0.84; In 12: -2.97 -2.15 1.02; In 13: 1.12 -0.71 -3.60; O 109: -1.20 -0.56 -3.62; Zn 64: 0.00 2.76 -2.88", "atoms": [{"line": "O 1s of atom 107", "is": "the most changed O within 4 Å", "neighbours_(and_how_many_O_each_metal_has)": "Ga at 1.80 Å (4 O), Zn at 1.91 Å (2 O), In at 2.12 Å (5 O)", "from_the_defect_Å": 3.22, "in_the_perfect_film": "Ga at 1.82 Å (4 O), Zn at 1.88 Å (4 O), In at 2.16 Å (5 O)", "moved_from_there_Å": 0.14, "initial-state_shift_in_r²SCAN_eV": -0.62, "of_which_the_change_from_the_perfect_film_eV": -0.44, "shift_with_the_hole_eV": {"r²SCAN": -0.76, "LAK": -0.81, "HSE06": -0.81}}, {"line": "Ga 2p of atom 29", "is": "a metal with a share of the trapped electrons", "neighbours": "O at 1.88, 1.90 and 1.96 Å; nearest metal Zn at 2.51 Å", "from_the_defect_Å": 1.62, "in_the_perfect_film": "O at 1.82, 1.84, 1.87 and 1.89 Å; nearest metal Zn at 3.11 Å", "moved_from_there_Å": 0.47, "s_electrons_gained_in_r²SCAN": 0.09, "initial-state_shift_in_r²SCAN_eV": -0.25, "of_which_the_change_from_the_perfect_film_eV": -0.32, "shift_with_the_hole_eV": {"r²SCAN": -0.68, "LAK": -0.68, "HSE06": -0.75}}, {"line": "Zn 2p of atom 49", "is": "a metal with a share of the trapped electrons", "neighbours": "O at 1.91 and 2.03 Å; nearest metal Ga at 2.51 Å", "from_the_defect_Å": 1.72, "in_the_perfect_film": "O at 1.88, 1.92, 1.96 and 2.37 Å; nearest metal Ga at 2.90 Å", "moved_from_there_Å": 0.57, "s_electrons_gained_in_r²SCAN": 0.08, "initial-state_shift_in_r²SCAN_eV": 0.76, "of_which_the_change_from_the_perfect_film_eV": 0.11, "shift_with_the_hole_eV": {"r²SCAN": 0.16, "LAK": 0.13, "HSE06": 0.07}}], "other_atoms_within_4_Å": {"columns": "the atom (and its neighbours), its distance from the defect in Å, its initial-state shift in r²SCAN, and the change in that from the perfect film, in eV", "rows": ["O 106 (InGa2) 2.41 0.20 -0.05", "In 19 (5 O, was 6 O) 2.49 0.41 -0.01", "O 138 (In2Ga, was In2GaZn) 2.57 0.29 0.03", "O 158 (InGaZn) 2.87 -0.33 -0.34", "O 83 (In2Zn) 2.88 -0.73 -0.10", "O 78 (InGaZn) 3.12 0.34 0.08", "In 1 (4 O) 3.15 0.30 -0.04", "O 164 (InGaZn) 3.39 -0.29 -0.42", "O 80 (Ga2Zn) 3.46 -0.09 -0.26", "O 99 (In2Zn2) 3.53 -0.11 0.00", "Ga 26 (4 O) 3.77 -0.05 -0.04", "In 12 (5 O) 3.80 -0.67 -0.07", "In 13 (6 O) 3.83 0.06 0.12", "O 109 (In3Zn) 3.85 0.14 -0.09", "Zn 64 (5 O) 3.99 -0.28 0.05"]}, "initial-state_shifts_in_r²SCAN_of_the_cell's_95_O": {"mean_change_from_the_perfect_film_of_the_10_within_4_Å_eV": -0.16, "greatest_eV": {"here": 0.92, "at_the_same_sites_in_the_perfect_film": 0.86}, "number_over_+0.8_eV": {"here": 2, "at_the_same_sites_in_the_perfect_film": 1}}, "mean_seconds_for_one_hole_on_16_vCPUs,_with_the_last_two_starting_from_r²SCAN's_orbitals": {"the start in PBEsol": 267, "r²SCAN": 436, "LAK": 492, "HSE06": 2430}, "run_times": ["r²SCAN ground state, with core levels and field gradients, in VASP, 2 runs (167 to 168 atoms): 525 to 703 s each on 16 vCPUs (AMD EPYC, Intel Xeon).", "single points with a core hole in r²SCAN, then LAK, then HSE06, in VASP, 3 runs (167 atoms): 3,149 to 4,111 s each on 16 vCPUs (AMD EPYC, Intel Xeon).", "LAK ground state, with core levels and field gradients, in VASP (167 atoms): 1,029 s on 16 vCPUs (AMD EPYC).", "HSE06 ground state, with core levels and field gradients, in VASP (167 atoms): 3,638 s on 16 vCPUs (AMD EPYC)."]}